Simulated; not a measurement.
{"title": "In dissolved in NiSi", "series": ["Guests in NiSi, between the sites", "Guests in NiSi, on the Ni site", "Guests in NiSi, on the Si site", "In in silicides, between the sites", "In in silicides, on a metal's site", "In in silicides, on a non-metal's site"], "method": "Plane-wave PAW DFT in our DFT code, in a neutral periodic cell of the ideal crystal, of fixed size, at 0 K, with no zero-point energy or spin–orbit coupling. The learned potential PET-MAD-S 1.6 proposed starting structures, and gives none of the values. r²SCAN relaxed them with quicker settings: a 2×2×2 k-mesh, a smearing of 0.2 eV, coarser grids, larger cores for a host's late metals, and plane waves that fade out around 390 eV. r²SCAN's energies are single points at those structures, on a 6×6×6 mesh (interpolated from a coarser one) with that cutoff at 510 eV and a search for lower electronic and magnetic states, and are extrapolated from a smearing of 0.1 eV to none. PBEsol, RPBE and optB86b-vdW gave single points on the coarse mesh, with spin only where r²SCAN has moments and with those structures stretched to each one's own lattice, and take r²SCAN's correction for the mesh.", "definitions": "A solution energy is that of putting one guest atom in the crystal, and is positive where that costs energy. The guest comes from body-centred tetragonal In. A removed host atom goes to a reservoir at either of two limits. Each is where the host meets that pure element (face-centred cubic Ni; diamond-cubic Si) or, if that comes first, where the other element's vacancies cost nothing. Each method has its own limits, which are named as in r²SCAN. These are outer bounds, which ignore antisites, the host's other compounds and any that the guest would form. A relaxation volume is by how much the defect would swell the crystal at a fixed shape (which the bulk modulus also assumes), from the cell's pressure. The strain energy is roughly what that swelling would take off the solution energy, and hasn't been taken off. A route's highest saddle includes the making of any vacancy, and so is its activation energy in equilibrium, along its easiest direction. Routes and sites that aren't listed aren't compared, and may be lower.", "known_errors": "These solution energies haven't been checked against measurements. Interstitials' barriers in compounds haven't been checked against measurements. In compounds, activation energies were on average 51% off the measured ones, and 9 of 10 were too high. That misses our mark for the values. In tests, a final mesh 1.6 times as dense moved 9 solution energies by 0.03 eV on average (0.9% of their size, and 0.06 eV at most). Cells of twice the size moved 15 solution energies by 0.05 eV on average (1.4% of their size, and 0.19 eV at most). VASP in our DFT code's place moved 9 solution energies by 0.01 eV on average (0.3% of their size, and 0.03 eV at most).", "doubts": ["Some of these results are doubtful; see the notes after them."], "host": {"name": "NiSi", "structure": "MnP type", "space_group": "Pnma (62)", "r²SCAN lattice constants, Å": [5.113, 3.343, 5.57], "r²SCAN bulk modulus, GPa": 182, "supercell": "96 sites, at least 11.14 Å from their images", "formation energy, eV per atom": {"r²SCAN": -0.47, "PBEsol": -0.59, "RPBE": -0.46, "optB86b-vdW": -0.49}, "r²SCAN mean Bader charges, e": {"Ni": -0.53, "Si": 0.53}, "r²SCAN chemical potentials, in eV from the pure elements'": {"Ni-rich": {"Ni": 0.0, "Si": -0.95}, "Si-rich": {"Ni": -0.95, "Si": 0.0}}}, "sites": {"on the Ni site": {"solution energy, eV": {"against pure Ni": {"r²SCAN": 4.04, "PBEsol": 3.98, "RPBE": 3.9, "optB86b-vdW": 3.93}, "Ni-rich": {"r²SCAN": 4.04, "PBEsol": 3.98, "RPBE": 3.9, "optB86b-vdW": 3.93}, "Si-rich": {"r²SCAN": 3.09, "PBEsol": 2.8, "RPBE": 2.97, "optB86b-vdW": 2.95}}, "agreement": "r²SCAN, PBEsol, RPBE and optB86b-vdW put its value against pure Ni from 3.90 to 4.04 eV, a spread of 3% of r²SCAN's value.", "in r²SCAN": {"guest's nearest atoms' distances, Å": {"Si": [2.52, 2.58, 2.59, 2.6, 2.61, 2.71], "Ni": [2.62, 2.65, 2.69, 2.69]}, "guest's Bader charge, e": 0.38, "guest's Bader volume, Å³": 15.2, "guest's moment, μB": 0.0, "relaxation volume, Å³": 15.9, "those distances in the perfect crystal, Å": {"Si": [2.26, 2.31, 2.31, 2.36, 2.39, 2.39], "Ni": [2.65, 2.65, 2.69, 2.69]}, "guest's distance from the site, Å": 0.05, "largest move of a host atom, Å": 0.31, "strain energy of the fixed cell, eV": 0.13, "atoms around the guest (x y z from it, Å)": "Si 1.88 0.00 1.69; Si 1.04 1.85 -1.47; Si 1.04 -1.86 -1.47; Si -1.75 -1.82 0.63; Si -1.75 1.83 0.63; Ni -2.52 0.00 -0.71; Ni 2.56 -0.01 -0.71; Ni 0.07 1.69 2.09; Ni 0.07 -1.69 2.09; Si -1.01 0.00 -2.52; Ni -0.01 -3.32 -0.05; Ni -0.01 3.32 -0.05; Si -0.88 0.00 3.35"}}, "on the Si site": {"solution energy, eV": {"against pure Si": {"r²SCAN": 1.27, "PBEsol": 1.49, "RPBE": 1.33, "optB86b-vdW": 1.27}, "Ni-rich": {"r²SCAN": 0.32, "PBEsol": 0.31, "RPBE": 0.41, "optB86b-vdW": 0.29}, "Si-rich": {"r²SCAN": 1.27, "PBEsol": 1.49, "RPBE": 1.33, "optB86b-vdW": 1.27}}, "agreement": "r²SCAN, PBEsol, RPBE and optB86b-vdW put its value against pure Si from 1.27 to 1.49 eV, a spread of 17% of r²SCAN's value.", "in r²SCAN": {"guest's nearest atoms' distances, Å": {"Ni": [2.47, 2.47, 2.48, 2.5, 2.5, 2.57], "Si": [2.77, 2.77, 3.04, 3.11]}, "guest's Bader charge, e": 0.59, "guest's Bader volume, Å³": 14.6, "guest's moment, μB": 0.0, "relaxation volume, Å³": 9.0, "those distances in the perfect crystal, Å": {"Ni": [2.26, 2.31, 2.31, 2.36, 2.39, 2.39], "Si": [2.65, 2.65]}, "guest's distance from the site, Å": 0.13, "largest move of a host atom, Å": 0.21, "strain energy of the fixed cell, eV": 0.04, "atoms around the guest (x y z from it, Å)": "Ni -1.74 0.00 1.75; Ni 1.09 1.85 -1.23; Ni 1.09 -1.85 -1.23; Ni -1.65 1.81 -0.51; Ni -1.65 -1.81 -0.51; Ni 0.96 0.00 2.38; Si 1.91 1.70 1.06; Si 1.91 -1.71 1.06; Si -2.51 0.00 -1.70; Si 2.59 0.00 -1.73; Si -0.67 1.70 -2.66; Si -0.67 -1.71 -2.66; Si 0.04 3.33 0.14; Si 0.04 -3.34 0.13; Ni 0.92 0.00 -3.24; Si -0.67 -1.66 2.91; Si -0.67 1.66 2.91"}}, "added, as an interstitial": {"solution energy, eV": {"r²SCAN": 3.84, "PBEsol": 3.82, "RPBE": 3.72, "optB86b-vdW": 3.78}, "agreement": "r²SCAN, PBEsol, RPBE and optB86b-vdW put it from 3.72 to 3.84 eV, a spread of 3% of r²SCAN's value.", "in r²SCAN": {"form": "The guest is on a site of Ni, 0.08 Å from its centre. An atom of Ni (2.5 Å from the guest) lies off the sites, 2.18 Å from an atom of Si.", "guest's nearest atoms' distances, Å": {"Ni": [2.48, 2.64, 2.66, 2.66, 2.76], "Si": [2.53, 2.59, 2.59, 2.75, 2.75, 2.85]}, "guest's Bader charge, e": 0.53, "guest's Bader volume, Å³": 14.8, "guest's moment, μB": 0.0, "relaxation volume, Å³": 27.4, "atoms around the guest (x y z from it, Å)": "Ni -1.02 -0.01 2.26; Si -1.90 0.00 -1.66; Si 1.74 1.82 -0.58; Si 1.74 -1.83 -0.58; Ni 2.53 0.00 0.74; Ni -0.08 1.70 -2.05; Ni -0.08 -1.71 -2.04; Si -1.05 -2.04 1.50; Si -1.05 2.04 1.52; Ni -2.69 0.00 0.61; Si 1.14 -0.01 2.61; Ni 0.02 3.34 0.06; Ni 0.02 -3.37 0.06; Si 0.88 -0.01 -3.29", "strain energy of the fixed cell, eV": 0.37}}}, "compared": {"Ni-rich": {"lowest of these sites": {"r²SCAN": "Si site", "PBEsol": "Si site", "RPBE": "Si site", "optB86b-vdW": "Si site"}, "each route's highest saddle over the guest on its lowest site, eV": {"as an interstitial": {"r²SCAN": 5.3, "PBEsol": 5.21, "RPBE": 4.95, "optB86b-vdW": 5.23}, "by Si vacancies": {"r²SCAN": 1.99, "PBEsol": 2.3, "RPBE": 1.75, "optB86b-vdW": 2.08}}, "lowest of these routes": {"r²SCAN": "by Si vacancies", "PBEsol": "by Si vacancies", "RPBE": "by Si vacancies", "optB86b-vdW": "by Si vacancies"}}, "Si-rich": {"lowest of these sites": {"r²SCAN": "Si site", "PBEsol": "Si site", "RPBE": "Si site", "optB86b-vdW": "Si site"}, "each route's highest saddle over the guest on its lowest site, eV": {"as an interstitial": {"r²SCAN": 4.36, "PBEsol": 4.03, "RPBE": 4.02, "optB86b-vdW": 4.25}, "by Si vacancies": {"r²SCAN": 2.94, "PBEsol": 3.48, "RPBE": 2.68, "optB86b-vdW": 3.06}}, "lowest of these routes": {"r²SCAN": "by Si vacancies", "PBEsol": "by Si vacancies", "RPBE": "by Si vacancies", "optB86b-vdW": "by Si vacancies"}}}, "notes_on_the_results": {"doubts": ["The route by Si vacancies has doubts, which its own record lists."]}, "run_times": ["r²SCAN relaxation of the perfect supercell, in our DFT code (96 atoms): 26 s on 16 vCPUs (AMD EPYC).", "r²SCAN single points at the full cutoff, on the fine mesh with a search for lower electronic states, and on the coarse mesh, in our DFT code, 8 runs (96 to 97 atoms): 595 to 2,648 s each on 16 vCPUs (AMD EPYC, Intel Xeon).", "single points in PBEsol, RPBE, optB86b-vdW, in our DFT code, 4 runs (96 to 97 atoms): 66 to 1,845 s each on 8 vCPUs (AMD EPYC, Intel Xeon).", "relaxations of a reference crystal or molecule in each functional, in our DFT code, 8 runs (1 to 8 atoms): 6 to 66 s each on 8 vCPUs (AMD EPYC).", "a search for single sites' forms with the learned potential PET-MAD-S 1.6, which only proposes structures, 2 runs (96 atoms): 71 to 81 s each on 4 vCPUs (AMD EPYC, Intel Xeon).", "r²SCAN relaxations of one site, in our DFT code, 2 runs (96 atoms): 30 to 42 s each on 8 vCPUs (AMD EPYC).", "a search for forms and paths with the learned potential PET-MAD-S 1.6, which only proposes structures, 2 runs (97 atoms): 1,419 to 1,621 s each on 8 vCPUs (Intel Xeon).", "a stretch of the search for the lowest path, which is many r²SCAN relaxations and elastic bands, in our DFT code, 4 runs (97 atoms): 4 to 2,761 s each on 16 vCPUs (AMD EPYC, AMD EPYC 9755, Intel Xeon)."]}